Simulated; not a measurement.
{"title": "The residual resistivity of CuAl2 (θ phase) with N between the sites, 2.9 for each 100 of all its sites", "composition, at.%": {"Cu": 32.4, "Al": 64.8, "N": 2.8}, "the perfect crystal": "CuAl2 (θ phase), I4/mcm (140)", "series": ["The residual resistivity of CuAl2 (θ phase) with N between the sites", "The residual resistivity of CuAl2 (θ phase) with defects, about 3 for each 100 of all the crystal's sites", "The residual resistivity of conductors with N between the sites, about 3 for each 100 of all the crystal's sites"], "method": "The Kubo–Greenwood formula, summed by our own script on the levels and velocities of plane-wave PAW DFT in VASP 6.6.1, in r²SCAN, PBEsol and LDA, all on structures that PBEsol relaxed at 520 eV on 2×2×2 k-points. Each method has one self-consistent run on each cell, on 8 other inequivalent k-points, at 400 eV, with a Gaussian smearing of 0.1 eV and the PBE PAW datasets N, Al and Cu. The runs have no spin, and no moments were tried. A periodic cell conducts perfectly by itself, so each one's conductivity, as a mean over directions, was summed with an added scattering rate η of 0.1 to 0.5 eV (a Lorentzian's half width), and fitted to 1/(ρ + aη) + cη. The result is the cells' mean ρ, and the extrapolation is our own. The atoms are at rest, so it leaves out phonons, as well as grain boundaries, surfaces, spin–orbit coupling and localisation beyond the cell.", "structures found by": "Three supercells of different shapes each had 70 Cu and 140 Al sites. In each, 6 N atoms were put at random, but at least 2.45 Å apart, on images of one place. That place is the lowest that the learned potential PET-MAD found for a lone one, by relaxing it from 8 holes and points between neighbours. Each cell was shaken and relaxed on PET-MAD, and PBEsol then relaxed its atoms and its cell. The disorder is frozen in, and wasn't annealed. We didn't calculate whether the crystal would hold so much, or would hold it in this form, so a real film may instead have other defects, clusters or a second phase.", "our tests": "We compared about 680 of our results with about 3 defects for each 100 sites, in PBEsol, with the dilute limit by another method and program, which they needn't match exactly. In hosts with ample carriers, about 530 defects with no spin gave a median of 0.99 times that limit, with four fifths between 0.78 and 1.22 times, and all between 0.3 and 2.5. Another 70 weak scatterers, whose limit is under 5 µΩ·cm, gave 0.8 to 2.3 times, and 34 that were run with spin 0.2 to 1.9. In semimetals and other hosts with few carriers, 46 gave 0.1 to 3.3 times. That leaves out the cases that we call unresolved and ten whose guests lay in another place, and no larger amount was compared. The functionals share these errors, so their spread is no bound on them.", "lab check": "This method narrowly passed its lab check on crystals. r²SCAN (or PBEsol, for three with moments) was off by a factor of 1.32 on average, where our limit for passing is 1.35, against the measured residual resistivities of 21 crystals with 2 to 26% of vacancies or solutes. It gave 0.6 to 1.3 times the measured value, but 3.5 times for one nitride whose perfect crystal is unstable. It put in the right order all ten pairs that differ only in amount, and whose measured values differ by over 20%. None had interstitials or exchanged atoms, and none was of NiAl, TiN, Ru, Mo, Rh or Ir.", "results": {"r²SCAN": {"the residual resistivity, in µΩ·cm": 27.5, "the same from each cell alone, µΩ·cm": [25.1, 26.2, 31.3], "the same from η of 0.2 to 0.6 eV, µΩ·cm": 29.4, "the same for the perfect crystal, which should give zero, µΩ·cm": 0.8, "states at the Fermi level, per eV and atom": 0.3, "the perfect crystal's states there": 0.29}, "PBEsol": {"the residual resistivity, in µΩ·cm": 26.3, "the same from each cell alone, µΩ·cm": [23.1, 25.8, 29.9], "the same from η of 0.2 to 0.6 eV, µΩ·cm": 28.0, "the same for the perfect crystal, which should give zero, µΩ·cm": 0.7, "states at the Fermi level, per eV and atom": 0.32, "the perfect crystal's states there": 0.31}, "LDA": {"the residual resistivity, in µΩ·cm": 25.7, "the same from each cell alone, µΩ·cm": [22.3, 25.5, 29.4], "the same from η of 0.2 to 0.6 eV, µΩ·cm": 27.4, "the same for the perfect crystal, which should give zero, µΩ·cm": 0.7, "states at the Fermi level, per eV and atom": 0.32, "the perfect crystal's states there": 0.31}}, "the methods' range, as % of their mean": 7, "the resistivity over the number of defects for each 100 of all the sites, µΩ·cm": {"r²SCAN": 9.6, "PBEsol": 9.2, "LDA": 9.0}, "each element's rough share of the states at the Fermi level within the atoms' spheres, in r²SCAN, %": {"Cu": 54, "Al": 43, "N": 3}, "the relaxed cells, in PBEsol": {"density, g/cm³": 4.48, "the perfect crystal's density, g/cm³": 4.5, "swelling over the perfect crystal with as many sites, % by volume (unsure by 0.5 points or more)": 1.3, "a guest's mean number of host atoms within 1.25 times its distance from the second nearest": {"Al": 4.0}, "the largest principal strain of any cell against the perfect crystal, at equal volumes, % (unsure by up to 2 points)": 1.1, "rms move of the atoms from their sites, Å": 0.08, "shortest and typical distance from an atom of the first element to the nearest of the second, Å": {"N–N": [4.42, 5.13], "N–Cu": [2.99, 3.09], "N–Al": [1.87, 1.89], "Cu–Cu": [2.36, 2.39], "Cu–Al": [2.48, 2.53], "Al–Al": [2.62, 2.71]}}, "the first cell": {"vectors, Å": [[-12.108, -6.058, 4.788], [-6.056, 12.128, -4.779], [-3.016, -9.091, -11.95]], "atoms, Å": [["N", -15.09, -6.02, -10.74], ["N", -15.14, 0.0, -1.18], ["N", -12.1, -9.08, -5.96], ["N", -15.16, -12.16, -8.37], ["N", -6.05, -3.0, -8.36], ["N", -6.03, -3.06, 1.18], ["Al", -17.19, -2.08, -9.55], ["Al", -16.08, -6.96, -7.16], ["Al", -16.17, -5.0, -9.57], ["Al", -17.2, -3.96, -7.15], ["Al", -14.15, 0.98, -11.94], ["Al", -12.98, -3.9, -9.5], ["Al", -13.03, -2.06, -11.92], ["Al", -14.12, -0.94, -9.54], ["Al", -5.04, -8.12, -9.55], ["Al", -10.03, -0.93, -11.96], ["Al", -10.01, 0.98, -14.34], ["Al", -11.12, 2.08, -11.97], ["Al", -14.17, -5.06, -7.14], ["Al", -13.14, -10.16, -4.82], ["Al", -13.17, -8.0, -7.09], ["Al", -14.23, -6.93, -4.73], ["Al", -11.12, -1.99, -9.56], ["Al", -10.0, -6.98, -7.21], ["Al", -9.99, -5.07, -9.52], ["Al", -11.16, -3.94, -7.15], ["Al", -8.11, 0.99, -11.95], ["Al", -7.09, -4.06, -9.52], ["Al", -7.04, -2.01, -11.95], ["Al", -8.19, -0.84, -9.59], ["Al", -8.14, -5.12, -7.14], ["Al", -13.03, 2.1, -9.53], ["Al", -6.97, -8.13, -7.16], ["Al", -8.1, -7.02, -4.79], ["Al", -5.01, -1.93, -9.52], ["Al", -3.96, -7.02, -7.18], ["Al", -3.91, -5.16, -9.61], ["Al", -4.98, -4.07, -7.23], ["Al", -11.04, -8.03, -4.81], ["Al", -16.09, -0.95, -7.17], ["Al", -16.02, 0.92, -9.53], ["Al", -17.19, 2.08, -7.16], ["Al", -14.17, 0.98, -7.16], ["Al", -13.06, -3.94, -4.76], ["Al", -13.08, -2.03, -7.16], ["Al", -14.18, -0.94, -4.77], ["Al", -11.14, 4.02, -9.57], ["Al", -10.04, -0.93, -7.16], ["Al", -10.07, 1.03, -9.56], ["Al", -11.16, 2.1, -7.16], ["Al", -2.04, -5.1, -7.18], ["Al", -7.02, 2.13, -9.57], ["Al", -19.11, -2.04, -7.17], ["Al", -8.11, 5.11, -9.56], ["Al", -11.12, -2.05, -4.77], ["Al", -10.03, -7.04, -2.36], ["Al", -10.02, -5.09, -4.79], ["Al", -11.1, -4.04, -2.38], ["Al", -8.13, 0.98, -7.19], ["Al", -7.0, -3.98, -4.76], ["Al", -7.11, -1.95, -7.2], ["Al", -8.14, -0.95, -4.74], ["Al", -17.19, -2.03, -4.79], ["Al", -3.91, -0.89, -7.13], ["Al", -16.12, -5.03, -4.76], ["Al", -5.1, 2.1, -7.13], ["Al", -5.1, -2.08, -4.79], ["Al", -10.06, 5.09, -7.16], ["Al", -3.98, -5.11, -4.77], ["Al", -5.11, -4.01, -2.4], ["Al", -14.12, -5.08, -2.4], ["Al", -19.13, 2.08, -4.78], ["Al", -13.02, -8.13, -2.37], ["Al", -2.06, -0.99, -4.8], ["Al", -17.2, 3.99, -4.77], ["Al", -16.21, -1.07, -2.32], ["Al", -16.1, 0.96, -4.78], ["Al", -17.28, 2.13, -2.42], ["Al", -8.11, -5.11, -2.4], ["Al", -13.08, 2.06, -4.77], ["Al", -13.08, 4.01, -7.16], ["Al", -14.18, 5.07, -4.75], ["Al", -14.09, 1.04, -2.35], ["Al", -13.07, -4.02, 0.0], ["Al", -12.99, -2.14, -2.41], ["Al", -14.08, -1.08, -0.05], ["Al", -11.14, 3.97, -4.78], ["Al", -10.02, -0.98, -2.39], ["Al", -10.06, 0.95, -4.77], ["Al", -11.15, 2.07, -2.37], ["Al", -8.15, 7.01, -7.2], ["Al", -7.06, 2.02, -4.77], ["Al", -7.03, 3.99, -7.17], ["Al", -8.13, 5.04, -4.76], ["Al", -11.17, -2.12, -0.03], ["Al", -16.14, 5.08, -2.38], ["Al", -10.04, -5.13, 0.01], ["Al", -11.08, -4.11, 2.42], ["Al", -8.11, 0.97, -2.37], ["Al", -7.11, -4.12, 0.06], ["Al", -7.01, -2.09, -2.4], ["Al", -8.14, -0.95, -0.02], ["Al", -5.18, 3.9, -4.74], ["Al", -4.03, -1.02, -2.41], ["Al", -4.01, 0.93, -4.76], ["Al", -5.15, 2.04, -2.39], ["Al", -2.16, 0.88, -2.44], ["Al", -7.01, 8.1, -4.81], ["Al", -1.03, -2.09, -2.41], ["Al", -2.09, -0.97, 0.0], ["Al", -14.24, 6.96, -2.32], ["Al", -13.12, 2.0, 0.07], ["Al", -13.06, 3.95, -2.37], ["Al", -17.21, -3.94, -11.95], ["Al", -4.99, -1.97, 0.05], ["Al", -10.02, 5.09, -2.41], ["Al", -9.99, 6.94, -4.82], ["Al", -11.04, 8.01, -2.43], ["Al", -14.04, -4.96, -11.89], ["Al", -12.99, -9.98, -9.6], ["Al", -9.96, 0.94, -0.02], ["Al", -14.04, -7.1, -9.61], ["Al", -8.11, 7.01, -2.39], ["Al", -7.0, 2.08, -0.02], ["Al", -7.04, 3.99, -2.37], ["Al", -11.12, -3.97, -11.93], ["Al", -17.23, 3.96, 0.0], ["Al", -4.02, 5.08, -2.38], ["Al", -16.21, 1.03, -0.01], ["Al", -8.15, -0.96, -14.32], ["Al", -11.11, -8.1, -9.57], ["Al", -16.04, -0.92, -11.94], ["Al", -10.08, -11.07, -9.61], ["Al", -11.04, -10.12, -7.13], ["Al", -8.14, -5.07, -11.93], ["Al", -6.93, -9.99, -9.53], ["Al", -3.99, 0.97, 0.01], ["Al", -8.09, -7.0, -9.54], ["Al", -17.26, -8.18, -9.5], ["Al", -4.11, -7.15, -12.01], ["Al", -13.21, -1.98, 2.47], ["Al", -5.2, -3.92, -11.93], ["Al", -14.11, -11.09, -7.25], ["Al", -19.12, -4.0, -9.58], ["Al", -19.09, -2.12, -11.94], ["Al", -20.19, -0.98, -9.57], ["Cu", -18.13, -6.04, -8.36], ["Cu", -6.06, 0.02, -10.74], ["Cu", -15.11, -2.93, -10.74], ["Cu", -15.11, -3.03, -8.36], ["Cu", -12.12, 0.01, -13.16], ["Cu", -12.09, 0.04, -10.76], ["Cu", -15.26, -9.1, -5.98], ["Cu", -15.01, -9.07, -3.6], ["Cu", -12.11, -6.05, -8.35], ["Cu", -12.1, -5.95, -5.96], ["Cu", -9.05, -2.98, -10.73], ["Cu", -9.16, -2.99, -8.35], ["Cu", -8.98, -9.08, -5.97], ["Cu", -15.15, 3.04, -8.37], ["Cu", -6.02, -6.12, -8.37], ["Cu", -6.04, -6.02, -5.99], ["Cu", -18.13, 0.03, -8.38], ["Cu", -18.16, 0.02, -5.98], ["Cu", -15.13, -3.0, -5.96], ["Cu", -15.12, -2.98, -3.56], ["Cu", -12.1, 0.04, -8.35], ["Cu", -12.11, 0.01, -5.96], ["Cu", -9.07, 3.07, -10.76], ["Cu", -9.09, 3.06, -8.37], ["Cu", -12.09, -6.09, -3.59], ["Cu", -12.09, -6.08, -1.19], ["Cu", -9.05, -3.02, -5.97], ["Cu", -9.07, -3.04, -3.58], ["Cu", -6.06, 0.13, -8.36], ["Cu", -6.06, -0.03, -5.98], ["Cu", -6.06, -6.07, -3.59], ["Cu", -12.11, 6.07, -5.96], ["Cu", -3.04, -3.03, -6.01], ["Cu", -3.05, -3.05, -3.61], ["Cu", -6.04, 6.07, -8.36], ["Cu", -6.16, 6.03, -5.98], ["Cu", -15.13, 3.03, -5.96], ["Cu", -15.15, 2.99, -3.56], ["Cu", -15.13, -3.13, -1.18], ["Cu", -3.03, 3.02, -3.58], ["Cu", -12.13, -0.01, -3.56], ["Cu", -12.01, 0.02, -1.17], ["Cu", -9.09, 3.01, -5.97], ["Cu", -9.09, 3.0, -3.57], ["Cu", -12.14, -6.06, 1.2], ["Cu", -12.15, -6.18, 3.58], ["Cu", -9.05, -3.05, -1.18], ["Cu", -9.19, -3.04, 1.21], ["Cu", -6.07, -0.03, -3.58], ["Cu", -6.06, -0.05, -1.18], ["Cu", -9.13, 9.06, -5.97], ["Cu", -8.98, 9.08, -3.59], ["Cu", -15.12, 3.11, -1.17], ["Cu", -18.23, -6.1, -10.75], ["Cu", -12.12, 5.95, -3.57], ["Cu", -12.1, 6.06, -1.18], ["Cu", -12.13, -0.11, 1.21], ["Cu", -15.11, -8.97, -8.36], ["Cu", -9.11, 3.04, -1.17], ["Cu", -11.98, -6.03, -10.73], ["Cu", -6.05, 6.03, -3.59], ["Cu", -9.09, -3.02, -13.13], ["Cu", -12.0, -12.09, -8.37], ["Cu", -12.1, -12.22, -6.0], ["Cu", -9.05, -8.99, -10.75], ["Cu", -9.07, -9.1, -8.36], ["Cu", -3.16, 3.02, -1.19], ["Cu", -6.01, -6.02, -10.76], ["Cu", -9.07, 3.04, -15.56], ["Cu", -9.04, 3.04, -13.16]]}, "run_times": ["relaxations with the learned potential PET-MAD, and not DFT, 5 runs (55 to 216 atoms): 41 to 57 s each on 4 vCPUs (AMD EPYC).", "PBEsol relaxation, in VASP, 4 runs (210 to 216 atoms): 1,087 to 5,004 s each on 32 vCPUs (AMD EPYC, Intel Xeon).", "r²SCAN single point with optical matrix elements, in VASP, 6 runs (210 to 216 atoms): 1,583 to 3,441 s each on 32 vCPUs (AMD EPYC, Intel Xeon).", "PBEsol single point with optical matrix elements, in VASP, 6 runs (210 to 216 atoms): 1,181 to 2,793 s each on 32 vCPUs (AMD EPYC, Intel Xeon).", "LDA single point with optical matrix elements, in VASP, 6 runs (210 to 216 atoms): 894 to 2,105 s each on 32 vCPUs (AMD EPYC, Intel Xeon)."]}